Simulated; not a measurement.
{"series": "Core levels of the products of the adsorption of compounds of Al on bare Si₀.₅Ge₀.₅(100), with buckled dimers (p(2×2))", "what_changes": "the ligands", "about": "These values are gathered from the members' own records, and the series may have further members that aren't given here. A pair of members is compared in the methods that have both. The methods disagree on it if two put it in opposite orders, each by more than any stated margin, and it's otherwise too close to tell if one is within that margin. Signs are counted likewise. A percentage is null where the mean size is within the margin. Agreement between methods doesn't show that they're right.", "quantities": [{"quantity": "Al 2p3/2 binding energy from the clean face's vacuum level, in eV", "methods_and_checks": ["Plane-wave PAW DFT in VASP 6.6.1, as the difference of total energies with and without a core hole, corrected on a surface for the hole's periodic images. Each functional takes the same structure, which r²SCAN+rVV10 in our DFT code relaxed, mostly from a learned potential's proposal. Each element's binding energies are tied to one measured line, so the functionals' agreement on their size shows little, and it's their changes between members that test them. The runs have a frozen core, and on our test molecules r²SCAN's 2p shifts of Al, Si, P and S were on average 6 to 7% larger than all-electron PySCF's, by up to 0.6 eV, and some metals' were off by as large a share or more. A small shift whose initial- and final-state parts nearly cancel can be off by a larger one. A member with unlike atoms of an element gives the sort that its note names. Unless the quantity names an element, that atom can be of another element from one member to the next, as the one that binds comes first. Outside metals each face has its own zero, its vacuum level, so a change of binding energy between faces includes that of their potentials, and spectra wouldn't show it as it stands. Members can differ in their site and coverage, and their own records have the known errors."], "members": [{"member": "AlMe2Cl", "note": "2p3/2 of Al in CH3AlCl, bonded to C and Cl, and to Ge of the surface; its sort is unchecked against measurements", "r²SCAN": 79.24, "HSE06": 79.25, "PBEsol": 79.02}, {"member": "AlMe3", "note": "2p3/2 of Al in C2H6Al, bonded to 2 C, and to Ge and Si of the surface; its sort is unchecked against measurements", "r²SCAN": 79.04, "HSE06": 79.04, "PBEsol": 78.82}, {"member": "AlMe2(OiPr)", "note": "2p3/2 of Al in C4H10AlO, bonded to O and C, and to Ge of the surface; its sort is unchecked against measurements", "r²SCAN": 79.12, "HSE06": 79.12, "PBEsol": 78.91}, {"member": "AlEt3", "note": "2p3/2 of Al in C4H10Al, bonded to 2 C, and to Ge of the surface; its sort is unchecked against measurements", "r²SCAN": 77.99, "HSE06": 77.97, "PBEsol": 77.88}], "agreement": {"margin": 0.1, "all methods": {"on_each_member's_sign": {"agree": 4, "disagree": 0}, "on_each_pair's_order": {"agree": 5, "disagree": 0, "too_close_to_tell": 1}}, "HSE06 against r²SCAN": {"on_each_member's_sign": {"agree": 4, "disagree": 0}, "on_each_pair's_order": {"agree": 5, "disagree": 0, "too_close_to_tell": 1}, "mean_difference": -0.0025, "mean_absolute_difference_as_percent_of_the_mean_size": 0.0, "mean_absolute_difference_in_changes_between_members_as_percent_of_their_mean_size": 2.3}, "PBEsol against r²SCAN": {"on_each_member's_sign": {"agree": 4, "disagree": 0}, "on_each_pair's_order": {"agree": 5, "disagree": 0, "too_close_to_tell": 1}, "mean_difference": -0.19, "mean_absolute_difference_as_percent_of_the_mean_size": 0.2, "mean_absolute_difference_in_changes_between_members_as_percent_of_their_mean_size": 8.9}}}, {"quantity": "shift of the named atom's line from the free molecule's, in eV", "methods_and_checks": ["Plane-wave PAW DFT in VASP 6.6.1, as the difference of total energies with and without a core hole, corrected on a surface for the hole's periodic images. Each functional takes the same structure, which r²SCAN+rVV10 in our DFT code relaxed, mostly from a learned potential's proposal. Each element's binding energies are tied to one measured line, so the functionals' agreement on their size shows little, and it's their changes between members that test them. The runs have a frozen core, and on our test molecules r²SCAN's 2p shifts of Al, Si, P and S were on average 6 to 7% larger than all-electron PySCF's, by up to 0.6 eV, and some metals' were off by as large a share or more. A small shift whose initial- and final-state parts nearly cancel can be off by a larger one. A member with unlike atoms of an element gives the sort that its note names. Unless the quantity names an element, that atom can be of another element from one member to the next, as the one that binds comes first. Outside metals each face has its own zero, its vacuum level, so a change of binding energy between faces includes that of their potentials, and spectra wouldn't show it as it stands. Members can differ in their site and coverage, and their own records have the known errors."], "members": [{"member": "AlMe2Cl", "note": "2p3/2 of Al in CH3AlCl, bonded to C and Cl, and to Ge of the surface; counted from free AlMe2Cl's Al bonded to 2 C and Cl; its sort is unchecked against measurements", "r²SCAN": -1.22, "HSE06": -1.18, "PBEsol": -1.35}, {"member": "AlMe3", "note": "2p3/2 of Al in C2H6Al, bonded to 2 C, and to Ge and Si of the surface; counted from free AlMe3's Al bonded to 3 C; its sort is unchecked against measurements", "r²SCAN": -0.3, "HSE06": -0.26, "PBEsol": -0.49}, {"member": "AlMe2(OiPr)", "note": "2p3/2 of Al in C4H10AlO, bonded to O and C, and to Ge of the surface; counted from free AlMe2(OiPr)'s Al bonded to O and 2 C; its sort is unchecked against measurements", "r²SCAN": -0.31, "HSE06": -0.31, "PBEsol": -0.46}, {"member": "AlEt3", "note": "2p3/2 of Al in C4H10Al, bonded to 2 C, and to Ge of the surface; counted from free AlEt3's Al bonded to 3 C; its sort is unchecked against measurements", "r²SCAN": -0.91, "HSE06": -0.91, "PBEsol": -0.99}], "agreement": {"margin": 0.1, "all methods": {"on_each_member's_sign": {"agree": 4, "disagree": 0}, "on_each_pair's_order": {"agree": 5, "disagree": 0, "too_close_to_tell": 1}}, "HSE06 against r²SCAN": {"on_each_member's_sign": {"agree": 4, "disagree": 0}, "on_each_pair's_order": {"agree": 5, "disagree": 0, "too_close_to_tell": 1}, "mean_difference": 0.02, "mean_absolute_difference_as_percent_of_the_mean_size": 2.9, "mean_absolute_difference_in_changes_between_members_as_percent_of_their_mean_size": 4.8}, "PBEsol against r²SCAN": {"on_each_member's_sign": {"agree": 4, "disagree": 0}, "on_each_pair's_order": {"agree": 5, "disagree": 0, "too_close_to_tell": 1}, "mean_difference": -0.138, "mean_absolute_difference_as_percent_of_the_mean_size": 20.1, "mean_absolute_difference_in_changes_between_members_as_percent_of_their_mean_size": 10.4}}}, {"quantity": "C 1s binding energy from the clean face's vacuum level, in eV", "methods_and_checks": ["Plane-wave PAW DFT in VASP 6.6.1, as the difference of total energies with and without a core hole, corrected on a surface for the hole's periodic images. Each functional takes the same structure, which r²SCAN+rVV10 in our DFT code relaxed, mostly from a learned potential's proposal. Each element's binding energies are tied to one measured line, so the functionals' agreement on their size shows little, and it's their changes between members that test them. The runs have a frozen core, and on our test molecules r²SCAN's 2p shifts of Al, Si, P and S were on average 6 to 7% larger than all-electron PySCF's, by up to 0.6 eV, and some metals' were off by as large a share or more. A small shift whose initial- and final-state parts nearly cancel can be off by a larger one. A member with unlike atoms of an element gives the sort that its note names. Unless the quantity names an element, that atom can be of another element from one member to the next, as the one that binds comes first. Outside metals each face has its own zero, its vacuum level, so a change of binding energy between faces includes that of their potentials, and spectra wouldn't show it as it stands. Members can differ in their site and coverage, and their own records have the known errors."], "members": [{"member": "AlMe2Cl", "note": "1s of C in CH3, bonded to 3 H, and to Si of the surface; its sort is unchecked against measurements", "r²SCAN": 288.84, "HSE06": 288.82, "PBEsol": 288.83}, {"member": "AlMe3", "note": "1s of C in CH3, bonded to 3 H, and to Si of the surface; its sort is unchecked against measurements", "r²SCAN": 288.84, "HSE06": 288.81, "PBEsol": 288.83}, {"member": "AlMe2(OiPr)", "note": "1s of C in CH3, bonded to 3 H, and to Si of the surface; its sort is unchecked against measurements", "r²SCAN": 288.95, "HSE06": 288.92, "PBEsol": 288.92}, {"member": "AlEt3", "note": "1s of C in C2H5, bonded to 2 H and C, and to Si of the surface; its sort is unchecked against measurements", "r²SCAN": 288.82, "HSE06": 288.81, "PBEsol": 288.85}], "agreement": {"margin": 0.1, "all methods": {"on_each_member's_sign": {"agree": 4, "disagree": 0}, "on_each_pair's_order": {"agree": 0, "disagree": 0, "too_close_to_tell": 6}}, "HSE06 against r²SCAN": {"on_each_member's_sign": {"agree": 4, "disagree": 0}, "on_each_pair's_order": {"agree": 2, "disagree": 0, "too_close_to_tell": 4}, "mean_difference": -0.0225, "mean_absolute_difference_as_percent_of_the_mean_size": 0.0, "mean_absolute_difference_in_changes_between_members_as_percent_of_their_mean_size": null}, "PBEsol against r²SCAN": {"on_each_member's_sign": {"agree": 4, "disagree": 0}, "on_each_pair's_order": {"agree": 0, "disagree": 0, "too_close_to_tell": 6}, "mean_difference": -0.005, "mean_absolute_difference_as_percent_of_the_mean_size": 0.0, "mean_absolute_difference_in_changes_between_members_as_percent_of_their_mean_size": null}}}, {"quantity": "shift from the substrate's own line, of a surface atom that the species has changed, in eV", "methods_and_checks": ["Plane-wave PAW DFT in VASP 6.6.1, as the difference of total energies with and without a core hole, corrected on a surface for the hole's periodic images. Each functional takes the same structure, which r²SCAN+rVV10 in our DFT code relaxed, mostly from a learned potential's proposal. Each element's binding energies are tied to one measured line, so the functionals' agreement on their size shows little, and it's their changes between members that test them. The runs have a frozen core, and on our test molecules r²SCAN's 2p shifts of Al, Si, P and S were on average 6 to 7% larger than all-electron PySCF's, by up to 0.6 eV, and some metals' were off by as large a share or more. A small shift whose initial- and final-state parts nearly cancel can be off by a larger one. A member with unlike atoms of an element gives the sort that its note names. Unless the quantity names an element, that atom can be of another element from one member to the next, as the one that binds comes first. Outside metals each face has its own zero, its vacuum level, so a change of binding energy between faces includes that of their potentials, and spectra wouldn't show it as it stands. Members can differ in their site and coverage, and their own records have the known errors."], "members": [{"member": "AlMe2Cl", "note": "2p3/2 of surface Si bonded to Si and 2 Ge, and to C of the species; its sort is unchecked against measurements", "r²SCAN": 0.22, "HSE06": 0.24, "PBEsol": 0.19}, {"member": "AlMe3", "note": "2p3/2 of surface Si bonded to 3 Ge, and to C of the species; its sort is unchecked against measurements", "r²SCAN": 0.14, "HSE06": 0.14, "PBEsol": 0.12}, {"member": "AlMe2(OiPr)", "note": "2p3/2 of surface Si bonded to Si and 2 Ge, and to O of the species; its sort is unchecked against measurements", "r²SCAN": 0.9, "HSE06": 0.93, "PBEsol": 0.82}, {"member": "AlEt3", "note": "3d5/2 of surface Ge bonded to 3 Si, and to Al of the species; its sort is unchecked against measurements", "r²SCAN": -0.18, "HSE06": -0.15, "PBEsol": -0.17}], "agreement": {"margin": 0.1, "all methods": {"on_each_member's_sign": {"agree": 4, "disagree": 0}, "on_each_pair's_order": {"agree": 5, "disagree": 0, "too_close_to_tell": 1}}, "HSE06 against r²SCAN": {"on_each_member's_sign": {"agree": 4, "disagree": 0}, "on_each_pair's_order": {"agree": 5, "disagree": 0, "too_close_to_tell": 1}, "mean_difference": 0.02, "mean_absolute_difference_as_percent_of_the_mean_size": 5.6, "mean_absolute_difference_in_changes_between_members_as_percent_of_their_mean_size": 3.0}, "PBEsol against r²SCAN": {"on_each_member's_sign": {"agree": 4, "disagree": 0}, "on_each_pair's_order": {"agree": 5, "disagree": 0, "too_close_to_tell": 1}, "mean_difference": -0.03, "mean_absolute_difference_as_percent_of_the_mean_size": 9.7, "mean_absolute_difference_in_changes_between_members_as_percent_of_their_mean_size": 8.4}}}]}